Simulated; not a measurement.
{"step": "AlF3* → AlF2* + F*", "covered_by": "C*, 12 in the cell, or 8.6 a nm²", "face": "Al₃Ta(110)", "about": "Part of a network of reactions for the thermal atomic layer deposition of Al3Ta on itself. The slab was cut from the crystal at rev-vdW-DF2's lattice (a = 3.846, c = 8.550 Å), and is 8.1 Å thick, with its lowest 57% of atoms held and Al outermost. In rev-vdW-DF2 it had the lowest surface energy of 23 endings of 9 low-index faces that aren't polar, each in its smallest cell, at chemical potentials midway between those of the film's equilibria with its two neighbouring solids. In rev-vdW-DF2's tests of this slab with Cl, CO and an adatom, a finer k-mesh than the energies' moved an energy of adsorption by up to 0.01 eV (0.7%), a wider cell (where the site was the same) by 0.01 eV (0.6%), and more held layers by 0.04 eV (2.3%), where the percentages are of those energies' mean size.", "method": "Plane-wave PAW DFT in our DFT code. rev-vdW-DF2 made the structures and vibrations, from starts that learned potentials proposed, and r²SCAN+rVV10, optB88-vdW and RPBE are single points on those structures. optB88-vdW is close kin to rev-vdW-DF2, so their agreement shows little. RPBE has no dispersion, so it binds large fragments too weakly, to the slab and to each other. A star marks what is adsorbed. Energies are electronic, with no zero-point energy unless they say so. PET-MAD ran with D3 dispersion. The slab is Al66Ta18, with its lowest 48 atoms held, in a cell of 1.40 nm² by 25 Å, with a dipole correction. Its k-mesh is 2×2 shifted for structures and 3×3 for energies, which are extrapolated from a Gaussian smearing of 0.2 eV. Each energy had a search for lower electronic states. rev-vdW-DF2's also tested for a magnet, and the other methods have spin only where it found one. In a bond or a structure the slab's atoms are marked (s) and the layer's (l), and z is from the slab's highest atom under the layer alone. Atoms count as bonded within 1.22 times the sum of their covalent radii plus 0.1 Å, and hollows of different stacking aren't told apart. Wavenumbers are with the slab held still, so by the reduced mass the stretch of a bond to one of its atoms is too low, by up to about half where that atom is much the lighter. The layer is held still too, so the stretch of a heavy atom's bond to one of its light atoms can be several times too low. The layer's copies are spectators, and whatever the equation names is added to them. Every structure has that same count, which stay whole on the slab but are arranged anew, and its energy is taken against the layer alone, as its own search arranged it, which needn't be the lowest way. What is added can squeeze the spectators into the rest of a small cell, which can cost more than on a wide face at this coverage. Only a metal atom that is added, bare or in a complex, may bond to spectators, and not if one of its ligands is their like. Any other bond to one counts as another species, and so as another step. Whether such a layer would form, or last at a process's temperature, isn't tested here. Each reactant and product is at its lowest found, in a cell of its own with the whole layer.", "the_layer_alone_in_rev-vdW-DF2": {"copies_by_their_bonds": {"C to 4 Al and 1 Ta": 6, "C to 3 Al and 1 Ta": 3, "C to 4 Al and 2 Ta": 1, "C to 5 Al and 2 Ta": 1, "C to 5 Al and 1 Ta": 1}, "copies_under_a_slab_atom": 8, "it_rebuilds_the_face": "It moves atoms of the slab by up to about 1.7 Å."}, "search": "The learned potential PET-MAD began 18 scans and 40 guesses with the bonds half made, tried tops in 112 further arrangements of the spectators, and refined the lowest. DFT tried 2 of its lowest paths, and a lower one may exist. Moves between sites, of the spectators too, are taken to be faster than the step.", "known_errors": ["Against 15 barriers of small molecules on Ru, Rh, Ir and NiAl, derived from measurements (three are those of functionals that match molecular beams, one of them RPBE), the mean absolute error was 0.41 eV (46% of the mean size) in rev-vdW-DF2, 0.50 (55%) in r²SCAN+rVV10, 0.35 (39%) in optB88-vdW and 0.16 (18%) in RPBE. On average rev-vdW-DF2 put the 7 from the gas 0.56 eV (77%) too low, the 5 splittings on the surface 0.29 eV (31%) too low and the 3 recombinations 0.28 eV (22%) too high. In rev-vdW-DF2, 29 differences between them of over 0.2 eV (0.87 on average) were 58% off, and 86% had the right sign. So rev-vdW-DF2 missed our pass mark (0.2 eV and 25%, with differences under 50% off and 85% right in sign). RPBE met it. Trends between faces are barely tested. No measured case had a halogen, a precursor or a large ligand, or was on Mo or a silicide.", "In all 26 whole reactions that were checked against tabulated enthalpies (of metal halides, carbonyls and RuO₄), all four methods put the way from the gaseous precursor to the film too far uphill, by a mean 1.6 to 1.9 eV a molecule (47% to 57% of the mean size). Their spread doesn't show this error, and how it's shared among the steps is unknown.", "That check is of clean faces. Among spectators only two values were checked, water's binding among O on Ru and CO's barrier to burning among O on Rh (with 0.44 of a layer, against the measured 0.5), and the mean absolute error was 0.18 eV (20% of the mean size) in rev-vdW-DF2, 0.33 (37%) in r²SCAN+rVV10, 0.18 (21%) in optB88-vdW and 0.27 (30%) in RPBE. These are too few for a pass.", "A lower arrangement may exist. A fragment that is no step's reactant has seldom had such a start.", "Of 161 random states and tops on covered faces, a search twice as long from another seed found one lower by over 0.1 eV for 29 (18%), by 1.12 eV at most, and only a higher one for 25. It found one for 1 of the 2 that had none.", "In 14 random cases with no spin in the narrower cells, VASP's r²SCAN+rVV10 gave the saddles' heights over their two ends within 0.008 eV of this program's on average (1.0% of their mean size), and 0.04 eV at worst."], "outcome": "The top is a saddle that was converged on DFT's forces, with a negative curvature along its mode. DFT relaxations from its two sides gave the structures before and after it. Those could stop at 0.05 eV/Å, so either may be a shelf and no true minimum.", "top_above_the_reactants_eV": {"covered": {"r²SCAN+rVV10": 0.41, "optB88-vdW": 0.59, "RPBE": 0.64}, "clean": {"rev-vdW-DF2": 0.74, "r²SCAN+rVV10": 0.85, "optB88-vdW": 0.76, "RPBE": 0.73}}, "top_above_the_free_molecule_eV": {"covered": {"rev-vdW-DF2": -2.42, "r²SCAN+rVV10": -2.94, "optB88-vdW": -2.45, "RPBE": -1.65, "range": "1.29 eV, 55% of their mean size (0.52 eV without RPBE)", "signs": "agree"}, "clean": {"rev-vdW-DF2": -1.65, "r²SCAN+rVV10": -1.84, "optB88-vdW": -1.65, "RPBE": -1.08}}, "top_above_the_products_eV": {"covered": {"r²SCAN+rVV10": 1.21, "RPBE": 1.12}, "clean": {"rev-vdW-DF2": -0.06, "r²SCAN+rVV10": -0.07, "optB88-vdW": -0.07, "RPBE": -0.03}}, "reaction_energy_eV": {"covered": {"rev-vdW-DF2": -0.57, "r²SCAN+rVV10": -0.79, "optB88-vdW": -0.5, "RPBE": -0.48, "range": "0.31 eV, 53% of their mean size (0.29 eV without RPBE)", "signs": "agree"}, "clean": {"rev-vdW-DF2": 0.81, "r²SCAN+rVV10": 0.92, "optB88-vdW": 0.83, "RPBE": 0.76}}, "rise_of_the_top_from_the_clean_face_eV": {"r²SCAN+rVV10": -1.11, "optB88-vdW": -0.8, "RPBE": -0.57, "signs": "agree"}, "rates": {"about": "By transition-state theory, at kT/h over the highest in free energy of the top and the two sides, with no tunnelling, diffusion or count of equivalent paths. Where two fragments meet, a constant is per site, and is to be multiplied by both coverages. The adsorbate's atoms vibrate harmonically on a rigid slab, with imaginary modes and those under 50 cm⁻¹ raised to that, which understates the entropy of what is loosely bound. They leave out the layer's own vibrations and the entropy of its arrangements.", "°C": [200, 300, 400], "forward": {"rev-vdW-DF2_zero_point_change_to_the_top_eV": -0.04, "rev-vdW-DF2_prefactor_over_the_top_at_300_°C_per_s": "2.0e+13", "log10_rate_constant_per_s": {"rev-vdW-DF2": [8.2, 9.1, 9.8], "r²SCAN+rVV10": [9.3, 10.0, 10.6], "optB88-vdW": [7.4, 8.4, 9.2], "RPBE": [6.9, 8.1, 8.9], "range": [2.4, 1.9, 1.7], "range_without_RPBE": [1.9, 1.6, 1.4]}}, "backward": {"rev-vdW-DF2_zero_point_change_to_the_top_eV": -0.02, "rev-vdW-DF2_prefactor_over_the_top_at_300_°C_per_s": "4.4e+13", "log10_rate_constant_per_s": {"rev-vdW-DF2": [2.2, 4.2, 5.7], "r²SCAN+rVV10": [0.9, 3.2, 4.8], "optB88-vdW": [2.2, 4.2, 5.6], "RPBE": [1.9, 4.0, 5.4], "range": [1.3, 1.0, 0.9], "range_without_RPBE": [1.3, 1.0, 0.9]}}, "from_the_gas": {"about": "Of an ideal gas that is trapped at every collision, and then either leaves or takes this step, on 15 sites a nm². It assumes a free way to where the path begins, which may be a ready hole in the layer, so the real chance may be orders of magnitude lower.", "collisions_per_site_and_s_at_10_Pa": [8800.0, 8000.0, 7400.0], "log10_chance_per_collision_if_the_way_in_is_free": {"rev-vdW-DF2": [0.0, 0.0, 0.0], "r²SCAN+rVV10": [0.0, 0.0, 0.0], "optB88-vdW": [0.0, 0.0, 0.0], "RPBE": [0.0, 0.0, 0.0], "range": [0.0, 0.0, 0.0], "range_without_RPBE": [0.0, 0.0, 0.0]}}}, "in_rev-vdW-DF2": {"apart": {"AlF3*": "Al to 2 Al; F to 1 Al (×2); Al to a spectator's C", "AlF2*": "Al to 4 Al and 1 Ta; F to 1 Al (×2); Al to a spectator's C", "F*": "F to 2 Al"}, "along_the_path": {"before": {"eV_against_the_top_on_the_structures_mesh": -0.08, "parting_Al1–F4_Å": 1.97, "bonded": "Al to 4 Al and 1 Ta; F to 1 Al (×2)"}, "top": {"eV_against_the_top_on_the_structures_mesh": 0.0, "parting_Al1–F4_Å": 2.61, "bonded": "Al to 2 Al and 1 Ta; F to 1 Al (×2)"}, "after": {"eV_against_the_top_on_the_structures_mesh": -0.17, "parting_Al1–F4_Å": 4.7, "bonded": "Al to 3 Al and 1 Ta; F to 1 Al (×2)"}}, "at_the_top": {"bonds_to_the_slab_Å": {"Al1–Al(s)": [2.63, 2.9], "Al1–Ta(s)": [2.65], "F3–Al(s)": [1.91], "F4–Al(s)": [1.7]}, "own_bonds_Å": {"Al1–F2": 1.67, "Al1–F3": 1.86}, "bader_charge_e": -1.35, "bader_charges_e": {"Al1": 1.4, "F2": -0.88, "F3": -0.96, "F4": -0.91}, "work_function_eV": {"the_layer_alone": 4.29, "with_it": 4.61}, "wavenumbers_cm-1": "84i 56 102 115 152 192 202 231 314 461 557 791", "to_the_nearest_spectators_Å": ["F4–C(l) 3.21", "F4–C(l) 3.26", "F3–C(l) 3.29"], "structure_Å": "Al1 0.00 0.00 0.23; F2 0.10 -0.87 1.65; F3 -0.87 1.59 0.68; F4 1.90 1.54 1.14; Ta(s) 0.00 -0.19 -2.42; Al(s) -0.47 2.24 -1.07; Al(s) -0.78 -2.48 -1.04; Al(s) 2.07 2.55 -0.22; C(l) 3.40 2.33 -1.58; C(l) 0.85 3.89 -0.85; C(l) -1.90 3.32 -1.91"}}, "notes": ["AlF3* is bound differently on the clean face (Al to 4 Al and 1 Ta; F to 1 Al (×2)), so the two faces' values are of unlike states.", "Where a top lies below the reactants or the products, the barrier is only the rise to the higher of those."], "doubts": ["The barrier to getting through the layer from the gas has no estimate here, and may be what limits this step.", "Some of these results are doubtful; see the notes after them."], "notes_on_the_results": {"doubts": ["AlF3*, with the layer, moves an atom of the slab by about 1.7 Å, so it doesn't simply lie on the face as that was cut.", "AlF2*, with the layer, moves an atom of the slab by about 2.2 Å, so it doesn't simply lie on the face as that was cut.", "F*, with the layer, moves an atom of the slab by about 2.12 Å, so it doesn't simply lie on the face as that was cut.", "In rev-vdW-DF2 1 of 5 starts of F* didn't stay as they were. The lowest of those moved an atom of the surface by 2.5 Å, 0.06 eV above the given state.", "The top, with the layer, moves an atom of the slab by about 1.68 Å, so it doesn't simply lie on the face as that was cut."]}, "run_times": ["a search for a fragment's layers with the learned potential PET-MAD (102 atoms): 2,537 s on 16 vCPUs (AMD EPYC).", "anneals by molecular dynamics, and relaxations with a learned potential, and not DFT (96 atoms): 113 s on one shared H100.", "relaxations with a learned potential, and not DFT (96 atoms): 2 s on one shared H100.", "rev-vdW-DF2 relaxation of a slab in our DFT code, 5 runs (96 atoms): 108 to 346 s each on 16 vCPUs (AMD EPYC, Intel Xeon).", "rev-vdW-DF2 single point on a slab in our DFT code, with a search for lower electronic states, 6 runs (96 to 100 atoms): 67 to 300 s each on 16 vCPUs (AMD EPYC, Intel Xeon).", "a search for a fragment's poses with the learned potential PET-MAD (88 atoms): 773 s on 16 vCPUs (Intel Xeon).", "a search for a step's saddles with the learned potential PET-MAD, 2 runs (88 to 100 atoms): 427 to 2,271 s each on 16 vCPUs (AMD EPYC, Intel Xeon).", "a search for a fragment's poses among spectators with the learned potential PET-MAD (100 atoms): 1,127 s on 16 vCPUs (AMD EPYC).", "rev-vdW-DF2 search for a saddle and its ends in our DFT code, with the learned potential PET-MAD choosing the steps (100 atoms): 695 s on 16 vCPUs (Intel Xeon).", "r²SCAN+rVV10 single point on a slab in our DFT code, with a search for lower electronic states, 3 runs (96 to 100 atoms): 124 to 471 s each on 16 vCPUs (AMD EPYC, Intel Xeon).", "optB88-vdW single point on a slab in our DFT code, with a search for lower electronic states, 3 runs (96 to 100 atoms): 73 to 135 s each on 16 vCPUs (Intel Xeon).", "RPBE single point on a slab in our DFT code, with a search for lower electronic states, 3 runs (96 to 100 atoms): 36 to 140 s each on 16 vCPUs (AMD EPYC, Intel Xeon).", "rev-vdW-DF2 force constants of an adsorbate by finite differences in our DFT code (100 atoms): 341 s on 16 vCPUs (AMD EPYC)."]}